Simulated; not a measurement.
{"material": "amorphous SiO₂/largely crystalline HfO₂ with an oxide layer of 75% Ta and 25% Sr", "family": "dipole layers between amorphous silica and largely crystalline hafnia", "design": {"dopant": "Ta", "codopant": "Sr", "share": 25}, "added_cations_1e14_per_cm2": {"Sr": 1.81, "Ta": 5.44}, "method": "Learned potentials made this structure. NEP89 quenched the two films, and PET-MAD relaxed them, and then, with every mass set to 25 u, melted the middle of the stack at 5000 K, held it at 3200 K for 4.5 ps, cooled it to 1400 K in 9 ps and then to 100 K, and relaxed it. r²SCAN at 500 eV (PAW, Γ point, dipole correction) then relaxed it for up to 12 steps, towards 0.12 eV/Å. Atoms tagged 0 stayed where the potentials put them, and those tagged 2 moved as one body. The undoped stacks' and crystalline oxides' values were calculated beforehand in the DFT code, with the same PAW files. A threshold shift is the vacuum step of a blank, which is the same stack with a layer of HfO₂, less this stack's.", "check_against_measurements": "This method missed its check: for six elements, differences between mean shifts were 0.32 V off, where 0.25 was allowed and predicting no change gives 0.44. That supports a large change's direction, and not its size. The other quantities are unchecked. Measured with Sr alone, in other stacks: the most negative of five caps of unknown dose (Kirsch et al., Applied Physics Letters, 2008), whose shifts were 0.25 to 0.6 V in size (Sivasubramani et al., VLSI Symposium 2007).", "limits": "There is no silicon channel, gate metal or fixed charge, and the layer was put at the interface by hand. The potentials have no explicit long-range electrostatics. PET-MAD's energies favour large dipoles more than r²SCAN's do, so it probably exaggerates differences between layers. The slab's free faces can set its gap. The melt's height is fixed by an assumed volume for each oxide, which the added thickness mostly repeats.", "note": "This is one small glass. Its step scatters from glass to glass by 0.6 to 1.2 V, depending on the layer, so only the mean of many is a prediction. A state's shares are as the DFT code divides it among the atoms, and another division would give other shares.", "zero_of_the_shifts": "The blank only adds HfO₂ to HfO₂, which should shift nothing, yet its vacuum step lies 0.26 ± 0.05 V from that of the stack with no layer, for an unknown cause. So the zero of these shifts is unsure by about that much, and those from the blank were mostly more negative than the measured ones.", "threshold_shift_of_all_cells_V": {"mean": -0.465, "standard_error": 0.065, "cells": 127, "mean_from_the_stack_with_no_layer": -0.205}, "r2SCAN": {"vacuum_step_hafnia_less_silica_eV": -1.354, "slab_gap_eV": 3.681, "highest_filled_state_shares": {"O": 0.95, "Si": 0.04, "Hf": 0.0, "Sr": 0.01, "Ta": 0.0}, "lowest_empty_state_shares": {"O": 0.35, "Si": 0.0, "Hf": 0.13, "Sr": 0.0, "Ta": 0.52}, "threshold_shift_V": 0.264, "largest_force_left_eV_per_angstrom": 0.053, "dopants": {"Sr": {"effective_coordination_number": 5.11, "oxygen_bond_angstrom": 2.533, "share_of_its_oxygens_on_Si": 0.6, "share_of_its_oxygens_on_Hf": 0.0}, "Ta": {"effective_coordination_number": 4.63, "oxygen_bond_angstrom": 1.914, "share_of_its_oxygens_on_Si": 0.16, "share_of_its_oxygens_on_Hf": 0.6}}, "Si_O_Si_bridges": 45, "oxygens_on_one_Si": 6, "O_O_bonds": 0}, "structure_from_the_learned_potentials": {"cell_angstrom": [10.5, 10.5, 30.0], "elements": "O O O Si O O Si Si O O O O O O Si O O Si Si O O O Si O O Si Si Si Si O O O Si Si O O O O O O O O O Si O Si O O O O O O Si Si Si O Si O Si O Si O O Si O Si Si O O O O O O O Hf Hf O O O Hf O O O Hf O Hf Hf O O O O Hf O Hf O O Hf O Hf O Hf O O Hf O Hf O O O O O O Hf O O O O Hf Hf Hf O O O O O Hf O Hf O O O Hf Hf Hf O O Hf O Hf O O O O O O Sr Ta O O O O Ta O O O O O O O Ta O O Sr Ta O Ta O O Ta", "tags": "0101010001001100011110011111000000101000011100110011001110000000111100112121111221111222211111112111122221221222211122112221111212112112212211211111111111111111111111111", "positions_angstrom": [[1.491, 1.993, 8.946], [2.26, 3.8, 10.588], [9.067, 2.102, 5.44], [5.839, 0.378, 13.282], [9.126, 8.83, 7.598], [2.125, 6.261, 9.964], [10.117, 4.784, 8.322], [3.852, 3.66, 6.609], [1.049, 8.034, 7.664], [4.914, 10.319, 10.22], [8.272, 7.332, 5.597], [5.706, 0.946, 8.167], [6.66, 1.895, 10.102], [0.083, 10.219, 9.124], [5.2, 6.271, 7.224], [8.322, 10.027, 5.402], [3.523, 3.583, 8.169], [1.068, 0.71, 9.912], [1.292, 5.078, 10.659], [1.03, 5.068, 12.28], [9.323, 6.264, 12.023], [2.605, 4.09, 5.697], [10.39, 8.672, 8.6], [2.385, 10.288, 10.149], [10.067, 10.371, 16.442], [9.776, 1.833, 12.294], [7.935, 10.016, 11.393], [9.941, 4.957, 12.776], [1.323, 4.971, 6.071], [8.034, 4.657, 5.794], [4.728, 7.453, 6.218], [4.507, 6.543, 8.671], [7.152, 0.854, 8.918], [3.943, 8.838, 6.514], [3.798, 8.123, 10.495], [4.949, 4.838, 6.519], [10.371, 4.77, 9.901], [9.481, 3.463, 7.618], [6.614, 1.457, 5.721], [8.233, 0.871, 7.699], [0.058, 4.29, 5.332], [7.598, 10.048, 9.794], [2.829, 6.349, 14.526], [3.676, 9.464, 9.621], [1.112, 4.947, 7.699], [1.286, 8.006, 6.052], [0.523, 1.345, 11.32], [3.948, 2.15, 10.174], [4.82, 10.1, 6.087], [6.773, 6.34, 7.485], [9.518, 3.441, 12.252], [10.15, 7.722, 9.881], [9.26, 3.594, 6.001], [5.319, 1.043, 6.577], [2.785, 2.88, 9.388], [4.224, 5.784, 11.451], [5.214, 1.361, 10.678], [9.29, 6.03, 7.682], [9.034, 8.709, 5.973], [0.013, 8.662, 5.324], [8.076, 6.075, 6.601], [2.578, 8.879, 5.663], [1.52, 6.485, 5.574], [8.101, 0.973, 6.076], [8.532, 0.981, 11.74], [3.754, 6.516, 10.13], [10.037, 7.71, 11.546], [0.911, 8.003, 12.255], [3.565, 8.89, 8.093], [4.25, 2.17, 6.181], [5.213, 1.523, 12.286], [8.897, 8.835, 11.811], [6.954, 5.493, 23.97], [10.335, 3.785, 20.034], [4.242, 5.73, 24.07], [3.765, 9.615, 19.964], [3.362, 9.541, 21.979], [9.928, 0.089, 19.924], [8.395, 4.48, 18.108], [4.358, 1.828, 24.109], [8.266, 0.379, 24.112], [5.089, 0.904, 16.418], [2.387, 7.483, 17.39], [8.974, 8.823, 20.175], [7.716, 4.163, 20.854], [7.023, 7.421, 23.283], [1.46, 3.686, 22.501], [5.32, 7.443, 24.503], [0.04, 3.61, 24.089], [4.924, 9.239, 18.238], [2.452, 0.913, 20.601], [9.023, 8.281, 16.54], [0.094, 7.361, 15.627], [0.707, 0.029, 18.17], [8.291, 1.459, 21.772], [5.18, 3.439, 14.624], [9.616, 9.201, 23.905], [2.626, 2.922, 18.297], [3.997, 5.604, 20.252], [4.591, 7.659, 20.159], [9.291, 1.999, 20.048], [8.082, 8.179, 24.676], [8.369, 6.303, 22.139], [9.232, 5.23, 23.664], [5.749, 2.077, 22.676], [3.583, 2.379, 19.889], [2.772, 2.237, 23.028], [4.952, 5.517, 22.255], [5.628, 5.742, 18.854], [2.388, 5.143, 23.507], [3.036, 0.119, 24.269], [8.541, 9.134, 22.194], [6.444, 3.999, 22.522], [2.493, 5.391, 18.823], [2.372, 6.731, 20.99], [1.937, 9.214, 19.35], [10.315, 6.89, 24.149], [4.231, 9.057, 23.739], [6.182, 7.723, 18.857], [6.402, 0.232, 18.186], [4.689, 3.778, 24.584], [5.55, 0.138, 24.23], [8.077, 3.417, 23.568], [7.308, 8.896, 17.464], [0.336, 4.178, 16.73], [9.269, 5.612, 20.343], [7.989, 7.076, 19.588], [9.443, 1.922, 23.446], [10.39, 7.431, 20.75], [0.264, 0.473, 24.057], [4.901, 0.852, 19.586], [6.698, 3.902, 18.973], [6.886, 0.237, 22.604], [1.401, 7.208, 19.194], [7.661, 1.059, 16.681], [2.935, 7.471, 23.965], [1.745, 0.341, 22.536], [7.495, 1.906, 19.157], [1.352, 6.948, 22.758], [5.856, 8.892, 22.336], [0.328, 1.95, 21.923], [0.086, 5.224, 22.089], [0.894, 8.917, 22.872], [0.044, 5.825, 18.701], [6.613, 9.829, 12.322], [3.415, 4.195, 13.196], [1.039, 3.972, 18.457], [2.423, 9.196, 14.967], [7.888, 3.458, 15.61], [4.642, 10.127, 14.042], [7.065, 9.589, 19.878], [6.167, 2.511, 15.763], [5.13, 3.698, 20.395], [2.798, 1.77, 14.679], [5.686, 3.19, 17.451], [9.865, 1.393, 13.878], [9.73, 4.986, 14.368], [10.136, 8.579, 18.294], [0.183, 1.992, 18.426], [9.05, 4.785, 16.199], [8.225, 6.45, 16.336], [2.382, 0.302, 17.165], [3.203, 8.173, 12.798], [8.755, 0.536, 15.204], [8.386, 9.301, 14.838], [1.927, 7.508, 15.628], [6.91, 1.137, 14.273], [2.65, 3.927, 20.904], [3.399, 0.366, 15.551]]}, "structure_after_r2SCAN": {"cell_angstrom": [10.5, 10.5, 30.0], "elements": "O O O Si O O Si Si O O O O O O Si O O Si Si O O O Si O O Si Si Si Si O O O Si Si O O O O O O O O O Si O Si O O O O O O Si Si Si O Si O Si O Si O O Si O Si Si O O O O O O O Hf Hf O O O Hf O O O Hf O Hf Hf O O O O Hf O Hf O O Hf O Hf O Hf O O Hf O Hf O O O O O O Hf O O O O Hf Hf Hf O O O O O Hf O Hf O O O Hf Hf Hf O O Hf O Hf O O O O O O Sr Ta O O O O Ta O O O O O O O Ta O O Sr Ta O Ta O O Ta", "tags": "0101010001001100011110011111000000101000011100110011001110000000111100112121111221111222211111112111122221221222211122112221111212112112212211211111111111111111111111111", "positions_angstrom": [[1.491, 1.993, 8.946], [2.262, 3.802, 10.581], [9.067, 2.102, 5.44], [5.941, 0.422, 13.287], [9.126, 8.83, 7.598], [2.133, 6.253, 9.915], [10.117, 4.784, 8.322], [3.852, 3.66, 6.609], [1.049, 8.034, 7.664], [4.927, 10.311, 10.232], [8.272, 7.332, 5.597], [5.706, 0.946, 8.167], [6.658, 1.906, 10.085], [0.09, 10.224, 9.115], [5.2, 6.271, 7.224], [8.322, 10.027, 5.402], [3.523, 3.583, 8.169], [1.073, 0.714, 9.907], [1.308, 5.088, 10.643], [1.07, 5.111, 12.265], [9.382, 6.355, 12.039], [2.605, 4.09, 5.697], [10.39, 8.672, 8.6], [2.395, 10.3, 10.137], [10.15, 10.506, 16.442], [9.809, 1.905, 12.27], [8.023, 10.079, 11.395], [9.987, 5.029, 12.768], [1.323, 4.971, 6.071], [8.034, 4.657, 5.794], [4.728, 7.453, 6.218], [4.507, 6.543, 8.671], [7.152, 0.854, 8.918], [3.943, 8.838, 6.514], [3.793, 8.125, 10.486], [4.949, 4.838, 6.519], [10.378, 4.783, 9.9], [9.481, 3.463, 7.618], [6.614, 1.457, 5.721], [8.233, 0.871, 7.699], [0.058, 4.29, 5.332], [7.634, 10.069, 9.806], [2.912, 6.399, 14.533], [3.681, 9.467, 9.62], [1.112, 4.947, 7.699], [1.286, 8.006, 6.052], [0.543, 1.37, 11.31], [3.953, 2.147, 10.18], [4.82, 10.1, 6.087], [6.773, 6.34, 7.485], [9.559, 3.514, 12.242], [10.179, 7.74, 9.892], [9.26, 3.594, 6.001], [5.319, 1.043, 6.577], [2.789, 2.877, 9.39], [4.208, 5.803, 11.453], [5.223, 1.361, 10.679], [9.29, 6.03, 7.682], [9.034, 8.709, 5.973], [0.013, 8.662, 5.324], [8.076, 6.075, 6.601], [2.578, 8.879, 5.663], [1.52, 6.485, 5.574], [8.101, 0.973, 6.076], [8.549, 1.082, 11.706], [3.748, 6.522, 10.122], [10.136, 7.776, 11.558], [1.038, 8.017, 12.233], [3.565, 8.89, 8.093], [4.25, 2.17, 6.181], [5.254, 1.522, 12.285], [9.069, 8.976, 11.829], [7.077, 5.645, 23.944], [10.472, 3.93, 20.015], [4.365, 5.882, 24.044], [3.888, 9.763, 19.938], [3.484, 9.703, 21.952], [10.05, 0.229, 19.904], [8.518, 4.606, 18.106], [4.482, 1.98, 24.084], [8.389, 0.531, 24.086], [5.162, 1.039, 16.378], [2.5, 7.604, 17.358], [9.088, 8.968, 20.153], [7.837, 4.317, 20.825], [7.146, 7.573, 23.258], [1.583, 3.838, 22.475], [5.443, 7.595, 24.477], [0.163, 3.763, 24.063], [5.045, 9.382, 18.212], [2.556, 1.06, 20.555], [9.12, 8.394, 16.523], [0.169, 7.431, 15.631], [0.816, 0.157, 18.153], [8.414, 1.61, 21.747], [5.274, 3.569, 14.605], [9.739, 9.353, 23.879], [2.749, 3.065, 18.272], [4.121, 5.753, 20.233], [4.72, 7.804, 20.134], [9.43, 2.145, 20.028], [8.206, 8.331, 24.651], [8.492, 6.455, 22.113], [9.355, 5.382, 23.638], [5.872, 2.229, 22.651], [3.696, 2.527, 19.866], [2.896, 2.389, 23.002], [5.075, 5.669, 22.229], [5.747, 5.872, 18.839], [2.511, 5.295, 23.481], [3.16, 0.272, 24.243], [8.664, 9.286, 22.169], [6.567, 4.151, 22.496], [2.609, 5.532, 18.813], [2.501, 6.887, 20.971], [2.065, 9.348, 19.315], [10.438, 7.042, 24.124], [4.354, 9.209, 23.713], [6.296, 7.85, 18.824], [6.524, 0.374, 18.191], [4.812, 3.93, 24.558], [5.673, 0.29, 24.204], [8.2, 3.569, 23.542], [7.444, 9.05, 17.477], [0.442, 4.325, 16.705], [9.384, 5.756, 20.32], [8.103, 7.223, 19.564], [9.566, 2.074, 23.42], [10.506, 7.581, 20.722], [0.387, 0.625, 24.031], [5.016, 0.998, 19.563], [6.81, 4.025, 18.957], [7.009, 0.389, 22.578], [1.519, 7.347, 19.174], [7.735, 1.196, 16.659], [3.058, 7.623, 23.939], [1.868, 0.493, 22.51], [7.628, 2.042, 19.145], [1.475, 7.1, 22.732], [5.98, 9.044, 22.31], [0.448, 2.106, 21.892], [0.204, 5.37, 22.058], [1.017, 9.069, 22.847], [0.159, 5.966, 18.674], [6.717, 9.865, 12.339], [3.433, 4.22, 13.235], [1.149, 4.108, 18.428], [2.52, 9.257, 14.939], [7.978, 3.587, 15.611], [4.779, 10.144, 14.075], [7.178, 9.745, 19.876], [6.254, 2.636, 15.744], [5.255, 3.837, 20.377], [2.907, 1.813, 14.584], [5.787, 3.306, 17.443], [9.935, 1.469, 13.843], [9.799, 5.076, 14.358], [10.252, 8.711, 18.276], [0.306, 2.132, 18.399], [9.135, 4.926, 16.197], [8.278, 6.578, 16.348], [2.474, 0.419, 17.118], [3.366, 8.187, 12.81], [8.84, 0.646, 15.201], [8.459, 9.41, 14.847], [2.008, 7.578, 15.609], [6.988, 1.238, 14.254], [2.778, 4.074, 20.882], [3.498, 0.443, 15.512]]}, "run_times": ["melt and quench of 2 cells with the learned potential PET-MAD, 64 runs (169 atoms): 2,132 to 3,980 s each on 4 vCPUs (AMD EPYC, Intel Xeon).", "r²SCAN relaxation, 128 runs (169 atoms): 130 to 752 s each on 16 vCPUs (AMD EPYC, Intel Xeon).", "HSE06 single point, 4 runs (169 atoms): 419 to 652 s each on 16 vCPUs (AMD EPYC)."]}